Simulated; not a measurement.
{"material": "amorphous Sc₂O₃ on InAs", "family": "amorphous insulators on silicon, germanium and other cubic channels", "design": {"channel": "InAs", "host": "Sc", "guest": "Sc", "share": 0.1, "nitrogen": 0}, "what": "one periodic stack of amorphous Sc₂O₃ and InAs(001), with two interfaces", "formula": "In48Sc64As40O108", "method": "A stack is periodic, with two abrupt interfaces on InAs(001), and has no native oxide, interlayer, hydrogen or fixed charge. Both of the channel's faces end in In. The insulator has just enough extra anions to take the electrons of the faces' cut bonds. The insulator was melted and quenched between the faces by the learned potential PET-MAD, with every mass set to 25 u, under restraints that keep the channel whole, its back bonds free of anions, the anions apart and the film unpolarised. Then r²SCAN relaxed it for up to about eight steps at one k-point, with the channel's inner planes held, and lined up the two sides by the potentials at their atoms. The insulator's edges are medians over 6 cells of the glass alone, which PET-MAD quenched and r²SCAN relaxed. They are from PBE0 with 1/ε∞ of exact exchange, in one snapshot of PET-MAD's zero-point and 300 K vibrations. The channel's edges are HSE06's at r²SCAN's lattice, with the valence edge raised as spin–orbit coupling raises r²SCAN's. The code is our DFT code, but for the channel's lattice and spin–orbit shift and the glass's ε∞, which are VASP's.", "check_against_measurements": {"summary": "This method failed its check, against internal photoemission from one group on 12 channels and photoemission from seven groups on silicon. Between channels, a change in the insulator's conduction edge over the channel's valence edge was 0.68 eV off (root mean square), where 0.5 was allowed and predicting no change gives 0.70. A change of insulator was 0.69 eV off for electrons, against 0.64, and 0.87 for holes, against 0.92. Without silica, both were about twice as far off as predicting no change. Against internal photoemission, the conduction edges of insulators other than silica lay 0.5 eV too low on silicon, on average, and 0.5 eV too high on germanium. Barriers for holes were 0.7 eV too high on average, and Al₂O₃'s and HfO₂'s on silicon 0.9 to 2.3 eV too high. Nine of the alloy channels weren't compared, SiGe among them. The channel's gap, which the barrier for electrons subtracts, is unchecked, as are the density, the permittivity and the bonds.", "properties": {}}, "caveats": ["The potential feels no long-range field, and it sets where the ions near the interface end up, and so the interface's dipole. Melting eight pairs again in r²SCAN moved their mean barriers by up to 0.7 eV, and the standard errors leave that out.", "A stack has a gap if r²SCAN gives it over 0.3 eV at its one k-point. The others are averaged in, and the mean is unsound if they are the majority.", "By our own rule, a cell is partly crystallised if its cations' strongest Bragg peak is over half a perfect crystal's. Glassy ones have 0.15 to 0.4 of it, and some lie between.", "The hybrid's gaps of these glasses can miss those of real films by about 2 eV either way. Silica's is 9.9 eV against a measured 8.9 (Afanas'ev and Stesmans, 2000)."], "this_stack": {"electron_barrier_ev": 2.894, "hole_barrier_ev": 2.647, "r2scan_gap_at_one_k_point_ev": 0.936}, "mean_of_all_stacks": {"electron_barrier_ev": 3.276, "hole_barrier_ev": 2.265, "percent_with_a_gap": 100.0}, "partly_crystallised": false, "strongest_bragg_peak_of_the_cations": 0.337, "mean_atom_of_the_channel_faces": {"bonds_to_insulator_anions": 2.25, "bonds_to_insulator_cations": 0.188, "bonds_along_the_face": 0.0, "share_with_under_four_bonds": 0.0}, "largest_force_left_ev_angstrom": 0.732, "quench_ps": 13.8, "structure_from_learned_potential": {"lattice_angstrom": [[12.219, 0.0, 0.0], [0.0, 12.219, 0.0], [0.0, 0.0, 33.283]], "sites_fractional": [["In", 0.048, 0.0183, 0.4637], ["In", 0.2464, 0.2377, 0.4574], ["In", 0.0796, 0.5467, 0.4689], ["In", 0.2725, 0.7572, 0.4758], ["In", 0.4841, 0.9942, 0.4538], ["In", 0.763, 0.2634, 0.4726], ["In", 0.5253, 0.5439, 0.4559], ["In", 0.7311, 0.7498, 0.4632], ["As", 0.1378, 0.3893, 0.4164], ["As", 0.3718, 0.1263, 0.4087], ["As", 0.1451, 0.8736, 0.4179], ["As", 0.371, 0.64, 0.4154], ["As", 0.6311, 0.3784, 0.4174], ["As", 0.8905, 0.1362, 0.4218], ["As", 0.6336, 0.8859, 0.4129], ["As", 0.8802, 0.6239, 0.4217], ["In", 0.0038, 0.259, 0.3698], ["In", 0.247, 0.9969, 0.3657], ["In", 0.9997, 0.7523, 0.3722], ["In", 0.2583, 0.5062, 0.3669], ["In", 0.5068, 0.2583, 0.3681], ["In", 0.7634, 0.0129, 0.3691], ["In", 0.5048, 0.7566, 0.3675], ["In", 0.7586, 0.5044, 0.3702], ["As", 0.125, 0.125, 0.3212], ["As", 0.375, 0.375, 0.3212], ["As", 0.125, 0.625, 0.3212], ["As", 0.375, 0.875, 0.3212], ["As", 0.625, 0.125, 0.3212], ["As", 0.875, 0.375, 0.3212], ["As", 0.625, 0.625, 0.3212], ["As", 0.875, 0.875, 0.3212], ["In", 0.0, 0.0, 0.2753], ["In", 0.25, 0.25, 0.2753], ["In", 0.0, 0.5, 0.2753], ["In", 0.25, 0.75, 0.2753], ["In", 0.5, 0.0, 0.2753], ["In", 0.75, 0.25, 0.2753], ["In", 0.5, 0.5, 0.2753], ["In", 0.75, 0.75, 0.2753], ["As", 0.125, 0.375, 0.2294], ["As", 0.375, 0.125, 0.2294], ["As", 0.125, 0.875, 0.2294], ["As", 0.375, 0.625, 0.2294], ["As", 0.625, 0.375, 0.2294], ["As", 0.875, 0.125, 0.2294], ["As", 0.625, 0.875, 0.2294], ["As", 0.875, 0.625, 0.2294], ["In", 0.0, 0.25, 0.1836], ["In", 0.25, 0.0, 0.1836], ["In", 0.0, 0.75, 0.1836], ["In", 0.25, 0.5, 0.1836], ["In", 0.5, 0.25, 0.1836], ["In", 0.75, 0.0, 0.1836], ["In", 0.5, 0.75, 0.1836], ["In", 0.75, 0.5, 0.1836], ["As", 0.125, 0.125, 0.1377], ["As", 0.375, 0.375, 0.1377], ["As", 0.125, 0.625, 0.1377], ["As", 0.375, 0.875, 0.1377], ["As", 0.625, 0.125, 0.1377], ["As", 0.875, 0.375, 0.1377], ["As", 0.625, 0.625, 0.1377], ["As", 0.875, 0.875, 0.1377], ["In", 0.9972, 0.0, 0.0934], ["In", 0.2471, 0.2536, 0.0923], ["In", 0.0022, 0.5009, 0.0878], ["In", 0.2499, 0.7467, 0.0925], ["In", 0.5008, 0.9979, 0.0904], ["In", 0.7475, 0.2554, 0.0936], ["In", 0.5021, 0.5053, 0.0903], ["In", 0.7407, 0.7536, 0.0868], ["As", 0.1343, 0.3738, 0.0397], ["As", 0.3652, 0.123, 0.047], ["As", 0.1147, 0.8664, 0.0494], ["As", 0.3757, 0.6314, 0.0437], ["As", 0.643, 0.3882, 0.0445], ["As", 0.8656, 0.1237, 0.0511], ["As", 0.6212, 0.8885, 0.0377], ["As", 0.8688, 0.6162, 0.0361], ["In", 0.0068, 0.2219, 0.0058], ["In", 0.2234, 0.0027, 0.0047], ["In", 0.9662, 0.7799, 0.0001], ["In", 0.2952, 0.4755, 0.9976], ["In", 0.5086, 0.2507, 0.0126], ["In", 0.7474, 0.0334, 0.9925], ["In", 0.4671, 0.7841, 0.9956], ["In", 0.7937, 0.4544, 0.9863], ["O", 0.5026, 0.8227, 0.8123], ["O", 0.4155, 0.0739, 0.6635], ["Sc", 0.0774, 0.4513, 0.5545], ["Sc", 0.4212, 0.1049, 0.7802], ["O", 0.5347, 0.095, 0.5011], ["Sc", 0.8925, 0.8471, 0.6496], ["O", 0.3183, 0.4949, 0.6685], ["Sc", 0.2428, 0.5547, 0.882], ["O", 0.2791, 0.7739, 0.7817], ["O", 0.3567, 0.2888, 0.5016], ["O", 0.5232, 0.4258, 0.7039], ["O", 0.1467, 0.2248, 0.6162], ["Sc", 0.0047, 0.7674, 0.5342], ["Sc", 0.5362, 0.95, 0.8577], ["O", 0.4728, 0.3128, 0.8154], ["O", 0.8968, 0.3184, 0.9718], ["O", 0.246, 0.9886, 0.6366], ["O", 0.5302, 0.0986, 0.8254], ["Sc", 0.2621, 0.6115, 0.7731], ["Sc", 0.3603, 0.241, 0.8597], ["O", 0.7099, 0.3747, 0.8356], ["Sc", 0.6068, 0.2485, 0.8437], ["Sc", 0.1858, 0.4277, 0.7063], ["Sc", 0.8939, 0.0476, 0.5432], ["O", 0.6108, 0.1468, 0.978], ["O", 0.458, 0.88, 0.5855], ["O", 0.636, 0.7353, 0.5953], ["Sc", 0.0823, 0.8163, 0.8888], ["O", 0.0846, 0.0852, 0.9771], ["O", 0.6473, 0.4327, 0.6309], ["O", 0.7454, 0.4137, 0.504], ["Sc", 0.8519, 0.5441, 0.521], ["O", 0.4226, 0.317, 0.6284], ["Sc", 0.4556, 0.1973, 0.5363], ["O", 0.3806, 0.6205, 0.8487], ["Sc", 0.4554, 0.3765, 0.757], ["O", 0.2824, 0.9371, 0.8355], ["Sc", 0.1427, 0.1818, 0.7716], ["O", 0.4359, 0.2202, 0.7396], ["Sc", 0.1456, 0.8584, 0.6352], ["Sc", 0.7537, 0.8091, 0.5611], ["O", 0.8725, 0.5638, 0.6379], ["O", 0.9002, 0.7827, 0.5932], ["Sc", 0.9148, 0.2197, 0.8142], ["O", 0.1787, 0.0625, 0.7259], ["O", 0.9706, 0.3735, 0.5934], ["O", 0.7726, 0.7384, 0.6706], ["O", 0.8607, 0.9182, 0.7076], ["O", 0.1612, 0.3403, 0.7571], ["O", 0.0226, 0.4393, 0.7053], ["Sc", 0.5556, 0.1251, 0.9224], ["O", 0.9769, 0.1623, 0.7575], ["Sc", 0.205, 0.928, 0.7759], ["O", 0.3442, 0.9029, 0.9735], ["Sc", 0.6234, 0.4475, 0.5414], ["O", 0.5454, 0.5036, 0.8854], ["O", 0.063, 0.8771, 0.7483], ["O", 0.1426, 0.1408, 0.4945], ["O", 0.025, 0.9568, 0.6564], ["O", 0.3755, 0.9615, 0.7515], ["O", 0.8471, 0.0783, 0.8276], ["O", 0.571, 0.4951, 0.7808], ["Sc", 0.7058, 0.6239, 0.6308], ["O", 0.9301, 0.2665, 0.8786], ["O", 0.0323, 0.8124, 0.9445], ["O", 0.1036, 0.7126, 0.4898], ["O", 0.4039, 0.8741, 0.487], ["Sc", 0.9967, 0.0135, 0.7138], ["Sc", 0.3325, 0.9499, 0.6905], ["Sc", 0.4639, 0.8063, 0.7525], ["Sc", 0.9772, 0.9847, 0.9422], ["O", 0.4358, 0.8293, 0.8882], ["O", 0.6954, 0.1833, 0.889], ["O", 0.5516, 0.6236, 0.661], ["O", 0.9298, 0.6691, 0.7362], ["Sc", 0.5795, 0.5874, 0.727], ["Sc", 0.9674, 0.224, 0.6168], ["O", 0.1276, 0.7575, 0.5851], ["O", 0.202, 0.5248, 0.5181], ["O", 0.1167, 0.4562, 0.8628], ["Sc", 0.7174, 0.5154, 0.871], ["O", 0.8318, 0.8045, 0.7908], ["O", 0.8754, 0.9177, 0.9837], ["O", 0.8426, 0.095, 0.9384], ["O", 0.1005, 0.5871, 0.7922], ["Sc", 0.4417, 0.2265, 0.6784], ["Sc", 0.3246, 0.6631, 0.6836], ["O", 0.7381, 0.5247, 0.7234], ["O", 0.7804, 0.9701, 0.5749], ["O", 0.2855, 0.1516, 0.8097], ["O", 0.7514, 0.5317, 0.5711], ["Sc", 0.491, 0.7928, 0.528], ["O", 0.3475, 0.7033, 0.6251], ["Sc", 0.0781, 0.4256, 0.8001], ["Sc", 0.4952, 0.7736, 0.6303], ["Sc", 0.3281, 0.9315, 0.9151], ["Sc", 0.82, 0.413, 0.6126], ["Sc", 0.457, 0.4824, 0.8305], ["O", 0.4193, 0.3634, 0.9774], ["O", 0.0218, 0.7392, 0.6618], ["Sc", 0.1885, 0.0605, 0.8551], ["O", 0.7716, 0.1312, 0.5154], ["O", 0.0782, 0.2542, 0.8235], ["O", 0.4179, 0.6529, 0.7363], ["Sc", 0.4751, 0.472, 0.6422], ["O", 0.3478, 0.7032, 0.5315], ["O", 0.365, 0.4925, 0.5868], ["O", 0.3253, 0.119, 0.5637], ["Sc", 0.337, 0.783, 0.8399], ["O", 0.9253, 0.3806, 0.784], ["Sc", 0.6282, 0.2403, 0.6103], ["Sc", 0.7596, 0.4416, 0.7818], ["O", 0.0102, 0.7838, 0.8357], ["O", 0.4964, 0.2693, 0.8954], ["Sc", 0.17, 0.1464, 0.6662], ["Sc", 0.3352, 0.437, 0.5293], ["O", 0.7919, 0.2459, 0.6073], ["O", 0.9316, 0.9447, 0.8832], ["O", 0.6248, 0.9867, 0.909], ["O", 0.5495, 0.104, 0.5848], ["Sc", 0.8913, 0.5367, 0.696], ["O", 0.4875, 0.4826, 0.5119], ["O", 0.4105, 0.0608, 0.8977], ["Sc", 0.7936, 0.7807, 0.7296], ["Sc", 0.6767, 0.7726, 0.8157], ["O", 0.2221, 0.8106, 0.6881], ["Sc", 0.0893, 0.3048, 0.8803], ["O", 0.7593, 0.3053, 0.7449], ["Sc", 0.0832, 0.7374, 0.7174], ["Sc", 0.684, 0.3563, 0.6939], ["O", 0.0081, 0.1306, 0.5701], ["O", 0.8348, 0.7242, 0.5153], ["O", 0.8182, 0.5705, 0.8199], ["O", 0.7618, 0.4393, 0.9239], ["O", 0.6313, 0.7442, 0.7509], ["Sc", 0.2638, 0.6387, 0.5781], ["O", 0.6048, 0.2284, 0.6699], ["O", 0.6601, 0.6769, 0.8657], ["O", 0.1441, 0.5304, 0.6064], ["Sc", 0.2624, 0.3752, 0.6191], ["O", 0.2155, 0.2051, 0.8873], ["O", 0.2983, 0.5167, 0.9363], ["O", 0.0885, 0.0187, 0.8102], ["Sc", 0.7742, 0.025, 0.8813], ["O", 0.0044, 0.1794, 0.6784], ["O", 0.4482, 0.8328, 0.6861], ["O", 0.1629, 0.9612, 0.9038], ["O", 0.9811, 0.9313, 0.5148], ["O", 0.639, 0.8784, 0.523], ["Sc", 0.8198, 0.2644, 0.9202], ["O", 0.3404, 0.4714, 0.7823], ["O", 0.5705, 0.3047, 0.5574], ["O", 0.9775, 0.4463, 0.5045], ["Sc", 0.4389, 0.4164, 0.9203], ["Sc", 0.0117, 0.6384, 0.6113], ["O", 0.2139, 0.7217, 0.8806], ["O", 0.9824, 0.6021, 0.5543], ["Sc", 0.9284, 0.2965, 0.721], ["Sc", 0.5167, 0.6777, 0.8948], ["O", 0.8415, 0.3715, 0.6745], ["O", 0.5953, 0.6739, 0.4904], ["O", 0.519, 0.6831, 0.9513], ["Sc", 0.4023, 0.026, 0.6035], ["O", 0.2502, 0.287, 0.6803], ["Sc", 0.172, 0.1794, 0.556], ["O", 0.3425, 0.4065, 0.8703], ["O", 0.6921, 0.913, 0.8428], ["Sc", 0.9418, 0.67, 0.8004], ["Sc", 0.9363, 0.9301, 0.8207], ["O", 0.2099, 0.3414, 0.5596], ["Sc", 0.6483, 0.0358, 0.5406], ["O", 0.1944, 0.6062, 0.7185]]}, "structure_after_r2scan": {"lattice_angstrom": [[12.219, 0.0, 0.0], [0.0, 12.219, 0.0], [0.0, 0.0, 33.283]], "sites_fractional": [["In", 0.0476, 0.0072, 0.4628], ["In", 0.2485, 0.2274, 0.4559], ["In", 0.0785, 0.5375, 0.4679], ["In", 0.273, 0.7451, 0.4741], ["In", 0.4831, 0.9856, 0.4521], ["In", 0.7636, 0.2519, 0.4724], ["In", 0.5282, 0.5312, 0.4543], ["In", 0.729, 0.746, 0.4642], ["As", 0.1388, 0.3821, 0.4159], ["As", 0.3739, 0.1202, 0.407], ["As", 0.1452, 0.8652, 0.4168], ["As", 0.3733, 0.6311, 0.4144], ["As", 0.6348, 0.3693, 0.4164], ["As", 0.8916, 0.13, 0.4216], ["As", 0.6355, 0.8812, 0.4121], ["As", 0.8798, 0.6213, 0.421], ["In", 0.0029, 0.2563, 0.3702], ["In", 0.244, 0.9936, 0.3657], ["In", 0.9973, 0.7498, 0.3722], ["In", 0.2561, 0.5031, 0.3669], ["In", 0.5059, 0.2568, 0.3679], ["In", 0.763, 0.0114, 0.3693], ["In", 0.5034, 0.7541, 0.3681], ["In", 0.7581, 0.5025, 0.3705], ["As", 0.125, 0.125, 0.3212], ["As", 0.375, 0.375, 0.3212], ["As", 0.125, 0.625, 0.3212], ["As", 0.375, 0.875, 0.3212], ["As", 0.625, 0.125, 0.3212], ["As", 0.875, 0.375, 0.3212], ["As", 0.625, 0.625, 0.3212], ["As", 0.875, 0.875, 0.3212], ["In", 0.0, 0.0, 0.2753], ["In", 0.25, 0.25, 0.2753], ["In", 0.0, 0.5, 0.2753], ["In", 0.25, 0.75, 0.2753], ["In", 0.5, 0.0, 0.2753], ["In", 0.75, 0.25, 0.2753], ["In", 0.5, 0.5, 0.2753], ["In", 0.75, 0.75, 0.2753], ["As", 0.125, 0.375, 0.2294], ["As", 0.375, 0.125, 0.2294], ["As", 0.125, 0.875, 0.2294], ["As", 0.375, 0.625, 0.2294], ["As", 0.625, 0.375, 0.2294], ["As", 0.875, 0.125, 0.2294], ["As", 0.625, 0.875, 0.2294], ["As", 0.875, 0.625, 0.2294], ["In", 0.0, 0.25, 0.1836], ["In", 0.25, 0.0, 0.1836], ["In", 0.0, 0.75, 0.1836], ["In", 0.25, 0.5, 0.1836], ["In", 0.5, 0.25, 0.1836], ["In", 0.75, 0.0, 0.1836], ["In", 0.5, 0.75, 0.1836], ["In", 0.75, 0.5, 0.1836], ["As", 0.125, 0.125, 0.1377], ["As", 0.375, 0.375, 0.1377], ["As", 0.125, 0.625, 0.1377], ["As", 0.375, 0.875, 0.1377], ["As", 0.625, 0.125, 0.1377], ["As", 0.875, 0.375, 0.1377], ["As", 0.625, 0.625, 0.1377], ["As", 0.875, 0.875, 0.1377], ["In", 0.9992, 0.9977, 0.0926], ["In", 0.2493, 0.251, 0.0909], ["In", 0.003, 0.4984, 0.0871], ["In", 0.2509, 0.7448, 0.0916], ["In", 0.5008, 0.9984, 0.0909], ["In", 0.7507, 0.2521, 0.0923], ["In", 0.5037, 0.5023, 0.0894], ["In", 0.7439, 0.7508, 0.0869], ["As", 0.133, 0.3678, 0.0375], ["As", 0.3654, 0.1172, 0.0448], ["As", 0.1141, 0.8625, 0.0476], ["As", 0.3733, 0.6239, 0.0422], ["As", 0.6445, 0.3822, 0.0422], ["As", 0.8664, 0.1176, 0.0487], ["As", 0.6275, 0.8913, 0.0397], ["As", 0.8673, 0.6069, 0.0347], ["In", 0.0096, 0.2112, 0.0026], ["In", 0.224, 0.9951, 0.0017], ["In", 0.9649, 0.7718, 0.9988], ["In", 0.2934, 0.4666, 0.9944], ["In", 0.5124, 0.2411, 0.0099], ["In", 0.7493, 0.0276, 0.9889], ["In", 0.4738, 0.7822, 0.0012], ["In", 0.7988, 0.4385, 0.9838], ["O", 0.5041, 0.8018, 0.809], ["O", 0.3939, 0.0717, 0.6613], ["Sc", 0.0801, 0.436, 0.5525], ["Sc", 0.4222, 0.087, 0.7758], ["O", 0.5368, 0.081, 0.4998], ["Sc", 0.896, 0.8286, 0.6482], ["O", 0.3254, 0.4829, 0.6642], ["Sc", 0.2418, 0.5315, 0.8752], ["O", 0.2794, 0.7553, 0.7775], ["O", 0.361, 0.2745, 0.4995], ["O", 0.5267, 0.4073, 0.7003], ["O", 0.1587, 0.2077, 0.6133], ["Sc", 0.007, 0.7536, 0.5341], ["Sc", 0.5294, 0.9356, 0.8535], ["O", 0.4686, 0.3097, 0.8121], ["O", 0.9007, 0.3039, 0.9669], ["O", 0.2506, 0.9645, 0.631], ["O", 0.5252, 0.0881, 0.8228], ["Sc", 0.2681, 0.589, 0.7713], ["Sc", 0.3586, 0.2363, 0.8539], ["O", 0.6759, 0.3884, 0.8359], ["Sc", 0.6053, 0.2369, 0.8371], ["Sc", 0.2084, 0.4166, 0.7066], ["Sc", 0.8945, 0.0366, 0.5417], ["O", 0.6121, 0.1409, 0.9722], ["O", 0.4665, 0.8662, 0.5821], ["O", 0.6421, 0.7184, 0.5936], ["Sc", 0.0907, 0.7958, 0.8876], ["O", 0.0847, 0.0741, 0.9723], ["O", 0.6557, 0.4102, 0.6305], ["O", 0.7466, 0.4042, 0.5014], ["Sc", 0.8537, 0.5305, 0.5208], ["O", 0.4322, 0.303, 0.6241], ["Sc", 0.4614, 0.1853, 0.5352], ["O", 0.3547, 0.585, 0.8277], ["Sc", 0.456, 0.3632, 0.7536], ["O", 0.3023, 0.9166, 0.8304], ["Sc", 0.1432, 0.1524, 0.7701], ["O", 0.4406, 0.2052, 0.7373], ["Sc", 0.1472, 0.8393, 0.6324], ["Sc", 0.7573, 0.7946, 0.5601], ["O", 0.8765, 0.5422, 0.6387], ["O", 0.9012, 0.7648, 0.5918], ["Sc", 0.9118, 0.1962, 0.8063], ["O", 0.1866, 0.0397, 0.7226], ["O", 0.976, 0.3582, 0.5929], ["O", 0.7767, 0.7198, 0.6696], ["O", 0.8684, 0.8986, 0.7056], ["O", 0.1297, 0.3035, 0.7476], ["O", 0.0405, 0.4332, 0.6984], ["Sc", 0.5541, 0.1115, 0.917], ["O", 0.9784, 0.1337, 0.7529], ["Sc", 0.2129, 0.906, 0.7729], ["O", 0.3472, 0.8892, 0.9742], ["Sc", 0.6266, 0.4335, 0.5401], ["O", 0.5322, 0.5129, 0.889], ["O", 0.0657, 0.8604, 0.7473], ["O", 0.1458, 0.1283, 0.4917], ["O", 0.0259, 0.9383, 0.6522], ["O", 0.381, 0.9428, 0.7478], ["O", 0.8525, 0.0537, 0.822], ["O", 0.5578, 0.4926, 0.7773], ["Sc", 0.7123, 0.6067, 0.6293], ["O", 0.9205, 0.2513, 0.8717], ["O", 0.0319, 0.7985, 0.9426], ["O", 0.1041, 0.7024, 0.4882], ["O", 0.4058, 0.8614, 0.4837], ["Sc", 0.0047, 0.9948, 0.7099], ["Sc", 0.3323, 0.9326, 0.6875], ["Sc", 0.4694, 0.7898, 0.7485], ["Sc", 0.9747, 0.9693, 0.9386], ["O", 0.4435, 0.8009, 0.8856], ["O", 0.6956, 0.1702, 0.8813], ["O", 0.5575, 0.6066, 0.6582], ["O", 0.9336, 0.6502, 0.735], ["Sc", 0.5816, 0.5724, 0.723], ["Sc", 0.9804, 0.2064, 0.6146], ["O", 0.1283, 0.74, 0.5824], ["O", 0.2032, 0.5132, 0.5162], ["O", 0.1158, 0.4316, 0.8577], ["Sc", 0.7342, 0.5103, 0.8696], ["O", 0.8371, 0.7854, 0.7902], ["O", 0.8723, 0.9065, 0.9802], ["O", 0.8403, 0.0818, 0.9337], ["O", 0.1025, 0.5636, 0.7886], ["Sc", 0.4447, 0.2178, 0.6763], ["Sc", 0.3271, 0.6493, 0.6807], ["O", 0.7388, 0.5035, 0.7238], ["O", 0.7822, 0.956, 0.5728], ["O", 0.2893, 0.1379, 0.8057], ["O", 0.7563, 0.5124, 0.5712], ["Sc", 0.4929, 0.7792, 0.5247], ["O", 0.3506, 0.6899, 0.6218], ["Sc", 0.0716, 0.4024, 0.7943], ["Sc", 0.4996, 0.7581, 0.6269], ["Sc", 0.3358, 0.9002, 0.9152], ["Sc", 0.8251, 0.3924, 0.6141], ["Sc", 0.4801, 0.4724, 0.8318], ["O", 0.4197, 0.3544, 0.9759], ["O", 0.026, 0.7218, 0.6597], ["Sc", 0.21, 0.0368, 0.8536], ["O", 0.7714, 0.118, 0.5139], ["O", 0.0722, 0.2368, 0.8182], ["O", 0.4222, 0.6385, 0.7321], ["Sc", 0.4831, 0.4555, 0.6398], ["O", 0.3505, 0.6908, 0.5288], ["O", 0.3687, 0.478, 0.5834], ["O", 0.3303, 0.1028, 0.5602], ["Sc", 0.3448, 0.7571, 0.8352], ["O", 0.9188, 0.3576, 0.776], ["Sc", 0.6348, 0.2255, 0.6096], ["Sc", 0.7533, 0.4273, 0.7805], ["O", 0.0207, 0.7657, 0.834], ["O", 0.4942, 0.2561, 0.8903], ["Sc", 0.1939, 0.1313, 0.6629], ["Sc", 0.3363, 0.4235, 0.5264], ["O", 0.8011, 0.2271, 0.6078], ["O", 0.9346, 0.9295, 0.88], ["O", 0.6251, 0.9736, 0.9041], ["O", 0.5514, 0.0904, 0.5838], ["Sc", 0.8972, 0.5129, 0.697], ["O", 0.4911, 0.4671, 0.5096], ["O", 0.4103, 0.0326, 0.8953], ["Sc", 0.8004, 0.7634, 0.7282], ["Sc", 0.6782, 0.7611, 0.8126], ["O", 0.2244, 0.7975, 0.686], ["Sc", 0.0825, 0.2818, 0.875], ["O", 0.7154, 0.288, 0.7548], ["Sc", 0.0874, 0.7194, 0.7156], ["Sc", 0.6875, 0.3296, 0.6972], ["O", 0.0142, 0.1189, 0.5663], ["O", 0.8361, 0.7087, 0.5143], ["O", 0.8363, 0.5449, 0.8208], ["O", 0.7651, 0.4258, 0.9215], ["O", 0.636, 0.7297, 0.7479], ["Sc", 0.2666, 0.6243, 0.5753], ["O", 0.6093, 0.2072, 0.6688], ["O", 0.6734, 0.6652, 0.8634], ["O", 0.1491, 0.5154, 0.6034], ["Sc", 0.2684, 0.3641, 0.6166], ["O", 0.2164, 0.1902, 0.8814], ["O", 0.2966, 0.5009, 0.9322], ["O", 0.1026, 0.001, 0.8095], ["Sc", 0.7749, 0.0095, 0.8755], ["O", 0.0251, 0.1616, 0.6747], ["O", 0.4525, 0.8199, 0.682], ["O", 0.1762, 0.9363, 0.9008], ["O", 0.9801, 0.9192, 0.5132], ["O", 0.6455, 0.862, 0.5193], ["Sc", 0.8171, 0.2486, 0.9158], ["O", 0.3093, 0.4328, 0.757], ["O", 0.5823, 0.2883, 0.555], ["O", 0.9789, 0.4332, 0.5026], ["Sc", 0.4348, 0.4035, 0.9186], ["Sc", 0.0148, 0.6171, 0.6108], ["O", 0.225, 0.7022, 0.8782], ["O", 0.9852, 0.5869, 0.5531], ["Sc", 0.9762, 0.2812, 0.7152], ["Sc", 0.5464, 0.6784, 0.9027], ["O", 0.8495, 0.3471, 0.6803], ["O", 0.5936, 0.663, 0.4878], ["O", 0.5521, 0.6944, 0.9581], ["Sc", 0.4027, 0.0106, 0.6007], ["O", 0.2646, 0.2759, 0.677], ["Sc", 0.1785, 0.1648, 0.5532], ["O", 0.3465, 0.3975, 0.8664], ["O", 0.686, 0.9029, 0.8377], ["Sc", 0.9498, 0.6516, 0.7989], ["Sc", 0.9489, 0.9114, 0.8173], ["O", 0.213, 0.3278, 0.5565], ["Sc", 0.6492, 0.0197, 0.5394], ["O", 0.1991, 0.5956, 0.715]]}, "definitions": "The barrier for holes is the channel's valence edge less the insulator's, and that for electrons is the insulator's conduction edge less the channel's. By our own rule, the glass's valence edge passes over one filled level for every 20 anions, which in oxides usually puts it 0.2 to 0.7 eV under the highest, and with nitrogen can put it further. Its conduction edge passes over up to as many empty levels that are spread over fewer than ten atoms.", "run_times": ["r²SCAN and HSE06 on the channel's crystal in our DFT code (8 atoms): 52 s on 16 vCPUs (AMD EPYC).", "melt, quench and vibrations of the glass with PET-MAD, 6 runs (105 atoms): 959 to 2,937 s each on 4 vCPUs (AMD EPYC, Intel Xeon).", "r²SCAN relaxation of the glass in our DFT code, 6 runs (105 atoms): 75 to 466 s each on 16 vCPUs (AMD EPYC, Intel Xeon).", "levels of the glass in our DFT code, once with HSE06 and twice with dielectric-dependent PBE0, 6 runs (105 atoms): 253 to 497 s each on 16 vCPUs (AMD EPYC).", "melt and quench of the insulator on the channel with PET-MAD, 10 runs (260 atoms): 1,104 to 1,432 s each on 16 vCPUs (AMD EPYC).", "r²SCAN relaxation of the stack in our DFT code, 10 runs (260 atoms): 466 to 978 s each on 16 vCPUs (Intel Xeon)."]}